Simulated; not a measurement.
{"material": "amorphous Zr₆₈P₁₉Si₈Pt₅", "nominal_atomic_percent": {"P": 19.0, "Pt": 5.0, "Si": 8.0, "Zr": 68.0}, "how_its_cells_were_made": "The learned potential PET-MAD-S 1.6 cooled 6 melts of about 100 atoms (starting temperature 2500 to 2800 K) at 28 to 31 K/ps, with its pressure corrected to DFT's, to 45% of their starting temperature, and then to 300 K in a few ps. VASP, in r²SCAN at one k-point, without spin, then relaxed each glass's atoms and volume at 0 K. So fast a quench leaves more disorder than a real glass has, and the composition may really crystallise or unmix.", "cell": "Number 4 of 6. One cell's values scatter about the glass's.", "atoms_in_the_cell": {"P": 20, "Pt": 5, "Si": 8, "Zr": 70}, "structure": {"method": "A learned potential's quench, relaxed in r²SCAN by VASP.", "cubic_cell_side_angstrom": 12.695, "positions_angstrom": {"P": [[11.08, 5.62, 8.45], [8.27, 10.47, 11.76], [5.73, 11.81, 8.99], [6.59, 2.51, 11.39], [12.31, 9.35, 2.66], [8.11, 3.96, 1.92], [9.9, 1.14, 10.62], [11.93, 0.89, 0.83], [3.01, 3.47, 7.71], [2.72, 3.5, 3.89], [12.53, 1.73, 8.0], [5.18, 6.27, 0.85], [12.07, 3.28, 5.19], [4.2, 1.8, 0.82], [2.45, 8.08, 10.26], [2.15, 12.32, 10.31], [2.0, 4.69, 11.45], [3.74, 8.9, 6.93], [0.57, 6.91, 5.73], [1.08, 12.55, 4.31]], "Pt": [[11.08, 10.58, 7.58], [11.6, 4.47, 1.66], [7.29, 11.18, 1.15], [5.52, 5.53, 7.21], [7.96, 8.82, 6.33]], "Si": [[7.22, 3.72, 7.13], [5.95, 5.75, 9.77], [8.91, 11.83, 2.85], [4.63, 0.31, 5.66], [5.53, 5.34, 4.72], [11.18, 8.22, 11.63], [8.95, 1.19, 5.58], [4.64, 10.89, 3.84]], "Zr": [[6.96, 1.58, 1.11], [7.11, 8.31, 0.65], [4.77, 2.93, 5.72], [6.89, 0.94, 7.28], [11.62, 11.87, 2.84], [7.22, 9.7, 3.62], [0.49, 4.57, 7.33], [6.71, 0.26, 4.0], [4.49, 4.14, 11.96], [9.93, 3.55, 6.69], [2.06, 10.77, 2.61], [1.74, 1.98, 5.91], [3.43, 0.98, 3.29], [9.92, 9.56, 1.14], [0.36, 2.11, 2.96], [10.41, 10.89, 10.46], [11.3, 3.24, 9.65], [9.66, 12.47, 0.31], [10.68, 8.23, 8.95], [5.75, 10.72, 6.46], [10.24, 5.59, 11.07], [3.58, 5.96, 2.94], [5.32, 3.16, 9.08], [4.94, 8.04, 4.82], [12.44, 7.16, 1.19], [0.61, 5.16, 3.82], [7.52, 3.29, 4.44], [8.03, 10.36, 8.63], [9.58, 6.29, 0.99], [4.73, 11.9, 1.26], [12.66, 3.33, 12.33], [7.56, 0.17, 10.65], [5.28, 3.66, 2.43], [12.34, 0.45, 10.86], [2.45, 6.96, 0.01], [10.76, 7.19, 6.27], [8.23, 7.98, 10.86], [9.86, 1.81, 3.04], [0.52, 9.81, 10.31], [7.12, 6.33, 2.82], [8.36, 3.04, 9.57], [12.48, 9.98, 5.3], [10.05, 4.91, 3.77], [0.33, 6.34, 10.25], [2.99, 5.75, 5.98], [5.77, 10.39, 11.33], [4.51, 8.8, 1.79], [2.86, 10.27, 12.17], [2.65, 11.07, 5.85], [3.25, 5.68, 9.28], [7.94, 6.23, 5.64], [5.92, 8.01, 8.16], [0.72, 11.91, 8.05], [3.64, 0.65, 8.07], [10.01, 0.47, 8.15], [9.28, 11.17, 5.58], [10.08, 8.03, 3.58], [1.82, 8.07, 3.71], [9.64, 2.85, 12.6], [1.88, 2.52, 9.89], [7.27, 5.04, 12.2], [2.31, 3.67, 1.26], [11.63, 0.63, 5.58], [3.51, 10.31, 9.1], [4.9, 7.65, 11.27], [8.4, 5.9, 8.5], [4.5, 0.61, 11.11], [12.46, 10.69, 0.26], [1.24, 8.34, 7.72], [1.86, 0.54, 0.35]]}}, "density": {"method": "The volume that VASP's r²SCAN gave after the learned potential's quench.", "known_error": "Against 31 measured amorphous metals it was 3% high on average, and its root-mean-square error in a change was 9%.", "g_per_cm3": 6.66}, "resistivity": {"method": "Calculated by the Kubo–Greenwood formula, in r²SCAN without spin, by our plane-wave PAW DFT code, at 500 eV on a shifted 3×3×3 mesh. The formula's delta function is broadened to a half-width of 0.1 eV at 1/e of its height. The conductivity is averaged over the axes. The structure is VASP's relaxed one, with no thermal motion, so the temperature enters only by the Fermi function. Spin–orbit coupling, localisation beyond the cell, and a real sample's impurities, voids and surfaces are left out.", "known_error": "It narrowly missed our bar on 93 measured amorphous metals with under 40% of Mn, Fe and Co. It was about 10% low on average, and the root-mean-square error of the logarithm was 26% (32% among films), against 53% for one constant. By a split made afterwards, the 71 that are based on transition metals give 21% against 28%, with 83% of clearly different pairs in the right order, where our bar is 85%. All ten that measure over 300 µΩ cm came out at 0.4 to 0.7 of that. Only one of the 93 held nitrogen, and none was a boride or phosphide of an early transition metal.", "cautions": ["Some of these results are doubtful; see the notes after them."], "at_300_k_microohm_cm": 208.0, "at_other_broadenings_microohm_cm": {"0.05 eV": 213.0, "0.2 eV": 196.0, "0.4 eV": 185.0}, "notes_on_the_results": {"cautions": ["In this cell, the program found no broadening at which the conductivity is level at 300 K.", "The ten checked alloys that were calculated at over 200 µΩ cm came out at 0.5 to 1.4 of their measured values, and mostly too low."]}}, "density_of_states": {"method": "Our sums over the same levels, in r²SCAN without spin, by our plane-wave PAW DFT code, each broadened by exp(−x²/s²) with s = 0.15 eV, and counting both spins.", "known_error": "It wasn't checked against measurements. A measured Sommerfeld coefficient is larger than the bare one, by the electrons' coupling to vibrations and spins.", "at_the_fermi_level_per_ev_and_atom": 0.73}, "run_times": ["r²SCAN ground state and Kubo–Greenwood sums in our DFT code (103 atoms): 268 s on 16 vCPUs (AMD EPYC)."]}